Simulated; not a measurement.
{"formula": "Sr6Fe(CN2)2N3", "space_group": "P2_12_12", "property": "infrared spectrum", "method": {"name": "r²SCAN, from the harmonic vibrations at Γ and the Born charges, with those charges from Berry phases, and with the electronic permittivity in PBEsol+U (U = 3.5 eV on Fe)", "program": "dft", "known_error": "In our tests of r²SCAN on 200 measured infrared and Raman lines of 41 crystals, half of the frequencies were within 1.6% and nine in ten within 7%, soft ones worst, but no intensity was compared with a measurement; none of those tests was on a magnet."}, "notes": ["By symmetry, the optical modes are 23A, seen in Raman spectra alone; and 22B1 + 24B2 + 24B3, seen in both Raman and infrared spectra.", "Only a few kinds of bond are examined in naming a mode's motion, so it may also stretch others.", "The magnetic order has less symmetry than the atoms, and the modes are averaged over its domains, so any splitting that it causes is left out.", "The lines are at their harmonic, transverse frequencies. Stability away from Γ wasn't calculated. Intensities are areas, averaged over directions and for a mole of the formula as it's written. A relative one has the largest as 100, and is null where symmetry forbids the line. Brackets give the direction of the field that is absorbed. Only the main shares of the kinetic energy are given.", "The remaining notes are on the crystal's structure and ground state.", "r²SCAN can choose the wrong magnetic order, or give one to a crystal that really has none."], "caution": "Some of these results are doubtful; see the notes after them.", "values": {"infrared_active_lines": 70, "strongest_line_cm-1": 2012, "its_intensity_km_per_mol": 2902, "total_intensity_km_per_mol": 11986, "highest_polar_longitudinal_frequency_cm-1": 2059, "lines": [{"frequency_cm-1": 37, "symmetry": "A", "relative_intensity": null, "raman_active": true, "kinetic_energy": "Sr 82%"}, {"frequency_cm-1": 46, "symmetry": "B2 (∥ b)", "relative_intensity": 0, "raman_active": true, "kinetic_energy": "Sr 79%"}, {"frequency_cm-1": 70, "symmetry": "A", "relative_intensity": null, "raman_active": true, "kinetic_energy": "Sr 81%"}, {"frequency_cm-1": 72, "symmetry": "B2 (∥ b)", "relative_intensity": 0, "raman_active": true, "kinetic_energy": "Sr 94%"}, {"frequency_cm-1": 73, "symmetry": "B3 (∥ a)", "relative_intensity": 0, "raman_active": true, "kinetic_energy": "Sr 91%"}, {"frequency_cm-1": 74, "symmetry": "B3 (∥ a)", "relative_intensity": 0, "raman_active": true, "kinetic_energy": "Sr 82%"}, {"frequency_cm-1": 77, "symmetry": "A", "relative_intensity": null, "raman_active": true, "kinetic_energy": "Sr 86%"}, {"frequency_cm-1": 80, "symmetry": "B2 (∥ b)", "relative_intensity": 0, "raman_active": true, "kinetic_energy": "Sr 58%, N 28%"}, {"frequency_cm-1": 83, "symmetry": "B1 (∥ c)", "relative_intensity": 5, "raman_active": true, "kinetic_energy": "Sr 73%, N 20%"}, {"frequency_cm-1": 85, "symmetry": "B1 (∥ c)", "relative_intensity": 0, "raman_active": true, "kinetic_energy": "Sr 95%"}, {"frequency_cm-1": 90, "symmetry": "B1 (∥ c)", "relative_intensity": 0, "raman_active": true, "kinetic_energy": "Sr 90%"}, {"frequency_cm-1": 90, "symmetry": "B3 (∥ a)", "relative_intensity": 0, "raman_active": true, "kinetic_energy": "Sr 74%, N 16%"}, {"frequency_cm-1": 91, "symmetry": "A", "relative_intensity": null, "raman_active": true, "kinetic_energy": "Sr 85%"}, {"frequency_cm-1": 93, "symmetry": "B3 (∥ a)", "relative_intensity": 0, "raman_active": true, "kinetic_energy": "Sr 79%, N 16%"}, {"frequency_cm-1": 100, "symmetry": "B2 (∥ b)", "relative_intensity": 0, "raman_active": true, "kinetic_energy": "Sr 91%"}, {"frequency_cm-1": 101, "symmetry": "B2 (∥ b)", "relative_intensity": 1, "raman_active": true, "kinetic_energy": "Sr 95%"}, {"frequency_cm-1": 102, "symmetry": "A", "relative_intensity": null, "raman_active": true, "kinetic_energy": "Sr 84%"}, {"frequency_cm-1": 102, "symmetry": "B3 (∥ a)", "relative_intensity": 0, "raman_active": true, "kinetic_energy": "Sr 83%"}, {"frequency_cm-1": 110, "symmetry": "B3 (∥ a)", "relative_intensity": 0, "raman_active": true, "kinetic_energy": "Sr 89%"}, {"frequency_cm-1": 110, "symmetry": "A", "relative_intensity": null, "raman_active": true, "kinetic_energy": "Sr 75%, N 17%"}, {"frequency_cm-1": 110, "symmetry": "B1 (∥ c)", "relative_intensity": 0, "raman_active": true, "kinetic_energy": "Sr 94%"}, {"frequency_cm-1": 123, "symmetry": "B2 (∥ b)", "relative_intensity": 0, "raman_active": true, "kinetic_energy": "Sr 46%, N 45%"}, {"frequency_cm-1": 126, "symmetry": "B1 (∥ c)", "relative_intensity": 0, "raman_active": true, "kinetic_energy": "Sr 84%"}, {"frequency_cm-1": 126, "symmetry": "B3 (∥ a)", "relative_intensity": 0, "raman_active": true, "kinetic_energy": "Sr 55%, N 23%"}, {"frequency_cm-1": 133, "symmetry": "B2 (∥ b)", "relative_intensity": 0, "raman_active": true, "kinetic_energy": "Sr 75%, N 17%"}, {"frequency_cm-1": 133, "symmetry": "A", "relative_intensity": null, "raman_active": true, "kinetic_energy": "Sr 62%, N 30%"}, {"frequency_cm-1": 134, "symmetry": "B1 (∥ c)", "relative_intensity": 2, "raman_active": true, "kinetic_energy": "Sr 42%, N 38%"}, {"frequency_cm-1": 135, "symmetry": "B3 (∥ a)", "relative_intensity": 2, "raman_active": true, "kinetic_energy": "Sr 50%, N 30%"}, {"frequency_cm-1": 140, "symmetry": "B2 (∥ b)", "relative_intensity": 0, "raman_active": true, "kinetic_energy": "Sr 64%, Fe 24%"}, {"frequency_cm-1": 141, "symmetry": "A", "relative_intensity": null, "raman_active": true, "kinetic_energy": "Sr 70%, N 21%"}, {"frequency_cm-1": 141, "symmetry": "B1 (∥ c)", "relative_intensity": 0, "raman_active": true, "kinetic_energy": "Sr 85%"}, {"frequency_cm-1": 161, "symmetry": "A", "relative_intensity": null, "raman_active": true, "kinetic_energy": "Fe 56%, Sr 24%, N 18%"}, {"frequency_cm-1": 161, "symmetry": "B1 (∥ c)", "relative_intensity": 5, "raman_active": true, "kinetic_energy": "Sr 67%, Fe 17%"}, {"frequency_cm-1": 165, "symmetry": "B3 (∥ a)", "relative_intensity": 9, "raman_active": true, "kinetic_energy": "Sr 78%"}, {"frequency_cm-1": 166, "symmetry": "B2 (∥ b)", "relative_intensity": 0, "raman_active": true, "kinetic_energy": "Sr 92%"}, {"frequency_cm-1": 168, "symmetry": "B1 (∥ c)", "relative_intensity": 10, "raman_active": true, "kinetic_energy": "Fe 45%, Sr 40%"}, {"frequency_cm-1": 171, "symmetry": "A", "relative_intensity": null, "raman_active": true, "kinetic_energy": "Sr 78%, N 19%"}, {"frequency_cm-1": 174, "symmetry": "B2 (∥ b)", "relative_intensity": 15, "raman_active": true, "kinetic_energy": "Fe 54%, Sr 27%, N 18%"}, {"frequency_cm-1": 177, "symmetry": "B2 (∥ b)", "relative_intensity": 4, "raman_active": true, "kinetic_energy": "Sr 47%, Fe 29%, N 22%"}, {"frequency_cm-1": 177, "symmetry": "B3 (∥ a)", "relative_intensity": 12, "raman_active": true, "kinetic_energy": "Sr 50%, Fe 34%, N 16%"}, {"frequency_cm-1": 183, "symmetry": "B1 (∥ c)", "relative_intensity": 0, "raman_active": true, "kinetic_energy": "Sr 81%"}, {"frequency_cm-1": 186, "symmetry": "B3 (∥ a)", "relative_intensity": 5, "raman_active": true, "kinetic_energy": "Fe 43%, Sr 26%, N 25%"}, {"frequency_cm-1": 189, "symmetry": "A", "relative_intensity": null, "raman_active": true, "kinetic_energy": "Sr 69%, N 22%"}, {"frequency_cm-1": 204, "symmetry": "B3 (∥ a)", "relative_intensity": 9, "raman_active": true, "kinetic_energy": "N 50%, Sr 23%, C 15%", "motion": "shifts CN₂ groups"}, {"frequency_cm-1": 206, "symmetry": "B2 (∥ b)", "relative_intensity": 12, "raman_active": true, "kinetic_energy": "N 65%"}, {"frequency_cm-1": 206, "symmetry": "A", "relative_intensity": null, "raman_active": true, "kinetic_energy": "N 48%, Sr 37%", "motion": "shifts CN₂ groups"}, {"frequency_cm-1": 210, "symmetry": "A", "relative_intensity": null, "raman_active": true, "kinetic_energy": "N 54%, Sr 29%"}, {"frequency_cm-1": 214, "symmetry": "B3 (∥ a)", "relative_intensity": 2, "raman_active": true, "kinetic_energy": "N 74%"}, {"frequency_cm-1": 216, "symmetry": "B2 (∥ b)", "relative_intensity": 0, "raman_active": true, "kinetic_energy": "N 66%"}, {"frequency_cm-1": 225, "symmetry": "B1 (∥ c)", "relative_intensity": 0, "raman_active": true, "kinetic_energy": "N 70%"}, {"frequency_cm-1": 225, "symmetry": "A", "relative_intensity": null, "raman_active": true, "kinetic_energy": "N 80%", "motion": "turns CN₂ groups"}, {"frequency_cm-1": 233, "symmetry": "B1 (∥ c)", "relative_intensity": 7, "raman_active": true, "kinetic_energy": "N 73%"}, {"frequency_cm-1": 236, "symmetry": "B3 (∥ a)", "relative_intensity": 1, "raman_active": true, "kinetic_energy": "N 85%", "motion": "turns CN₂ groups"}, {"frequency_cm-1": 236, "symmetry": "B2 (∥ b)", "relative_intensity": 1, "raman_active": true, "kinetic_energy": "N 81%"}, {"frequency_cm-1": 240, "symmetry": "B3 (∥ a)", "relative_intensity": 0, "raman_active": true, "kinetic_energy": "N 90%"}, {"frequency_cm-1": 244, "symmetry": "B1 (∥ c)", "relative_intensity": 0, "raman_active": true, "kinetic_energy": "N 91%", "motion": "turns CN₂ groups"}, {"frequency_cm-1": 252, "symmetry": "B2 (∥ b)", "relative_intensity": 5, "raman_active": true, "kinetic_energy": "N 83%"}, {"frequency_cm-1": 256, "symmetry": "B2 (∥ b)", "relative_intensity": 7, "raman_active": true, "kinetic_energy": "N 87%", "motion": "turns CN₂ groups"}, {"frequency_cm-1": 258, "symmetry": "A", "relative_intensity": null, "raman_active": true, "kinetic_energy": "N 86%"}, {"frequency_cm-1": 259, "symmetry": "B3 (∥ a)", "relative_intensity": 0, "raman_active": true, "kinetic_energy": "N 85%", "motion": "turns CN₂ groups"}, {"frequency_cm-1": 266, "symmetry": "B1 (∥ c)", "relative_intensity": 31, "raman_active": true, "kinetic_energy": "N 95%"}, {"frequency_cm-1": 273, "symmetry": "A", "relative_intensity": null, "raman_active": true, "kinetic_energy": "N 92%"}, {"frequency_cm-1": 279, "symmetry": "B1 (∥ c)", "relative_intensity": 0, "raman_active": true, "kinetic_energy": "N 84%"}, {"frequency_cm-1": 280, "symmetry": "A", "relative_intensity": null, "raman_active": true, "kinetic_energy": "N 86%"}, {"frequency_cm-1": 309, "symmetry": "B1 (∥ c)", "relative_intensity": 0, "raman_active": true, "kinetic_energy": "N 61%, Sr 20%, C 19%", "motion": "shifts CN₂ groups"}, {"frequency_cm-1": 341, "symmetry": "B3 (∥ a)", "relative_intensity": 33, "raman_active": true, "kinetic_energy": "N 94%"}, {"frequency_cm-1": 344, "symmetry": "B2 (∥ b)", "relative_intensity": 0, "raman_active": true, "kinetic_energy": "N 92%"}, {"frequency_cm-1": 372, "symmetry": "B2 (∥ b)", "relative_intensity": 7, "raman_active": true, "kinetic_energy": "N 92%"}, {"frequency_cm-1": 379, "symmetry": "B3 (∥ a)", "relative_intensity": 20, "raman_active": true, "kinetic_energy": "N 92%"}, {"frequency_cm-1": 382, "symmetry": "A", "relative_intensity": null, "raman_active": true, "kinetic_energy": "N 94%"}, {"frequency_cm-1": 384, "symmetry": "B1 (∥ c)", "relative_intensity": 5, "raman_active": true, "kinetic_energy": "N 92%"}, {"frequency_cm-1": 397, "symmetry": "B2 (∥ b)", "relative_intensity": 4, "raman_active": true, "kinetic_energy": "N 95%"}, {"frequency_cm-1": 414, "symmetry": "B3 (∥ a)", "relative_intensity": 2, "raman_active": true, "kinetic_energy": "N 92%"}, {"frequency_cm-1": 611, "symmetry": "B2 (∥ b)", "relative_intensity": 9, "raman_active": true, "kinetic_energy": "N 72%, Fe 26%", "motion": "stretches Fe–N"}, {"frequency_cm-1": 614, "symmetry": "B3 (∥ a)", "relative_intensity": 32, "raman_active": true, "kinetic_energy": "N 72%, Fe 26%", "motion": "stretches Fe–N"}, {"frequency_cm-1": 626, "symmetry": "A", "relative_intensity": null, "raman_active": true, "kinetic_energy": "N 98%", "motion": "stretches Fe–N"}, {"frequency_cm-1": 628, "symmetry": "B1 (∥ c)", "relative_intensity": 0, "raman_active": true, "kinetic_energy": "N 99%", "motion": "stretches Fe–N"}, {"frequency_cm-1": 667, "symmetry": "A", "relative_intensity": null, "raman_active": true, "kinetic_energy": "C 73%, N 26%", "motion": "bends CN₂ groups"}, {"frequency_cm-1": 667, "symmetry": "B3 (∥ a)", "relative_intensity": 0, "raman_active": true, "kinetic_energy": "C 73%, N 26%", "motion": "bends CN₂ groups"}, {"frequency_cm-1": 667, "symmetry": "B2 (∥ b)", "relative_intensity": 0, "raman_active": true, "kinetic_energy": "C 73%, N 27%", "motion": "bends CN₂ groups"}, {"frequency_cm-1": 667, "symmetry": "B1 (∥ c)", "relative_intensity": 1, "raman_active": true, "kinetic_energy": "C 73%, N 27%", "motion": "bends CN₂ groups"}, {"frequency_cm-1": 676, "symmetry": "B3 (∥ a)", "relative_intensity": 0, "raman_active": true, "kinetic_energy": "C 73%, N 26%", "motion": "turns CN₂ groups"}, {"frequency_cm-1": 676, "symmetry": "B2 (∥ b)", "relative_intensity": 2, "raman_active": true, "kinetic_energy": "C 74%, N 25%", "motion": "turns CN₂ groups"}, {"frequency_cm-1": 676, "symmetry": "A", "relative_intensity": null, "raman_active": true, "kinetic_energy": "C 73%, N 26%", "motion": "turns CN₂ groups"}, {"frequency_cm-1": 679, "symmetry": "B1 (∥ c)", "relative_intensity": 0, "raman_active": true, "kinetic_energy": "C 72%, N 27%", "motion": "turns CN₂ groups"}, {"frequency_cm-1": 1284, "symmetry": "B2 (∥ b)", "relative_intensity": 0, "raman_active": true, "kinetic_energy": "N 100%", "motion": "stretches C–N symmetrically"}, {"frequency_cm-1": 1284, "symmetry": "B1 (∥ c)", "relative_intensity": 0, "raman_active": true, "kinetic_energy": "N 100%", "motion": "stretches C–N symmetrically"}, {"frequency_cm-1": 1284, "symmetry": "B3 (∥ a)", "relative_intensity": 0, "raman_active": true, "kinetic_energy": "N 100%", "motion": "stretches C–N symmetrically"}, {"frequency_cm-1": 1284, "symmetry": "A", "relative_intensity": null, "raman_active": true, "kinetic_energy": "N 100%", "motion": "stretches C–N symmetrically"}, {"frequency_cm-1": 2012, "symmetry": "B3 (∥ a)", "relative_intensity": 100, "raman_active": true, "kinetic_energy": "C 70%, N 30%", "motion": "stretches C–N antisymmetrically"}, {"frequency_cm-1": 2013, "symmetry": "A", "relative_intensity": null, "raman_active": true, "kinetic_energy": "C 70%, N 30%", "motion": "stretches C–N antisymmetrically"}, {"frequency_cm-1": 2042, "symmetry": "B2 (∥ b)", "relative_intensity": 14, "raman_active": true, "kinetic_energy": "C 69%, N 31%", "motion": "stretches C–N antisymmetrically"}, {"frequency_cm-1": 2053, "symmetry": "B1 (∥ c)", "relative_intensity": 30, "raman_active": true, "kinetic_energy": "C 69%, N 31%", "motion": "stretches C–N antisymmetrically"}]}, "structure": {"cell": {"a": 9.91, "b": 14.722, "c": 3.851}, "sites": [["Sr", "4c", 0.0712, 0.3903, 0.4457], ["Sr", "4c", 0.099, 0.8333, 0.9858], ["Sr", "4c", 0.244, 0.5572, 0.9459], ["Fe", "2a", 0, 0, 0.5181], ["C", "4c", 0.2266, 0.2195, 0.6794], ["N", "2b", 0, 0.5, 0.9384], ["N", "4c", 0.1333, 0.2484, 0.8591], ["N", "4c", 0.1681, 0.9448, 0.5221], ["N", "4c", 0.1712, 0.6922, 0.4713]], "relaxed_in": "r²SCAN", "starting_structure": "a measured one from the Crystallography Open Database"}, "ground_state": {"method": "r²SCAN", "program": "dft", "energy_above_hull_meV_per_atom": 0, "magnetic_order": "antiferromagnetic", "kind_of_order_is_decided_in_this_method": false}, "notes_on_the_results": {"notes": ["HSE06 gave no electronic permittivity. One of its runs stopped before its end. So PBEsol stood in for HSE06, with a U of 3.5 eV on Fe. In our tests PBEsol+U's value was 8 to 34% above HSE06's in seven magnets, and 81% in one with a narrow gap, so it doesn't compare well with another crystal's in HSE06.", "The Born charges, as means over directions and each element's atoms, are 2.39 for Sr, −0.74 for Fe, 1.00 for C and −2.23 for N. A line's dipole needn't follow from the mean Born charges, since their principal values run from 1.77 to 2.91 for Sr, from −2.25 to 2.19 for Fe, from −0.34 to 3.52 for C and from −4.10 to −1.09 for N.", "The remaining notes are on the crystal's structure and ground state.", "Without a U, the gap in r²SCAN of a compound with moments on an open d shell can be several times too narrow."]}, "run_times": {"this_property": ["r²SCAN finite-difference Γ-point phonons with their ground state (64 atoms, 24 k-points, spin-polarised): 2.2 h on 16 vCPUs (AMD EPYC).", "r²SCAN single point with Berry-phase polarisation, 97 runs (64 atoms, 60 k-points, spin-polarised): 2.4 to 11 min each on 16 vCPUs, summing to 11 h.", "HSE06 single point (64 atoms, 8 k-points, spin-polarised): 7.0 min on 16 vCPUs (AMD EPYC).", "HSE06 DFPT permittivity and Born charges with their ground state, unfinished (64 atoms, 8 k-points, spin-polarised): 20 h on 32 vCPUs (Intel Xeon).", "PBEsol+U single point, 2 runs (64 atoms, 10 k-points, spin-polarised): 45 to 72 s each on 16 vCPUs (AMD EPYC).", "PBEsol+U search for the lowest filling of the orbitals (64 atoms, 4 k-points, spin-polarised, light settings): 10 min on 16 vCPUs (AMD EPYC).", "PBEsol+U single point (64 atoms, 40 k-points, spin-polarised): 2.6 min on 16 vCPUs (AMD EPYC).", "PBEsol+U single point with band energies, 2 runs (64 atoms, 40 k-points, spin-polarised): 1.8 min (bands at 21 k-points) and 2.5 min (bands at 33 k-points) on 16 vCPUs (AMD EPYC).", "PBEsol+U DFPT permittivity and Born charges with their ground state (64 atoms, 24 k-points, spin-polarised): 4.3 h on 32 vCPUs (Intel Xeon).", "Together these used 993 vCPU-hours."]}}